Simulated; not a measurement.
{"formula": "Pd2BiTe", "space_group": "P-6m2", "property": "relaxed structure and formation energy", "method": {"name": "r²SCAN", "program": "dft", "known_error": "On compounds other than oxides and halides in our tests, it missed measured formation enthalpies by 0.06 eV per atom and volumes by 1.6% on average. Its competing phases and elements may have used any of our builds. Put on one zero, their energies agreed within 0.13 meV per atom in nine of ten, but about one magnetic run in fifty ended in another state."}, "notes": ["A learned potential took the relaxation's first steps, and DFT finished it. No distortion of lower symmetry was looked for, except any that an order of spins or orbitals brings, so the crystal may be unstable against one.", "The values with spin–orbit coupling rest on a further run, with no atom moved. All the others leave it out. In our tests on four compounds of Pb, formation energies lay 0.12 eV per atom below measured enthalpies on average without the coupling, and 0.03 below with it.", "The hull is built from a list of measured and predicted phases of these elements, in the same method. Most of those were relaxed by a learned potential and then loosely by DFT, which in a few left the potential's cell as it was.", "In our tests the cohesive energies of 22 transition metals missed by 0.4 eV per atom on average, and a compound carries its elements' errors in proportion.", "Without spin–orbit coupling, which lowers free atoms of Tl, Pb, Bi and Po, the cohesive energy is too high.", "The states at the Fermi level are averaged over about 0.1 eV.", "The formation energy is relative to fcc Pd (ferromagnetic in r²SCAN, unlike the real metal; the moments lower that metal by about 10 meV per Pd atom), rhombohedral Bi and trigonal Te.", "Our list of phases has no other structure of this formula, so none was compared."], "values": {"formation_energy_eV_per_atom": -0.354, "energy_above_hull_meV_per_atom": 0, "cohesive_energy_eV_per_atom": 3.54, "band_gap_eV": 0.0, "states_at_fermi_level_per_eV_per_atom": 0.47, "unenhanced_sommerfeld_coefficient_mJ_per_K2_per_mol_of_atoms": 1.11, "density_g_per_cm3": 10.28, "volume_Å3_per_atom": 22.19, "magnetic_order": "none", "formation_energy_with_spin_orbit_eV_per_atom": -0.32, "band_gap_with_spin_orbit_eV": 0.0, "states_at_fermi_level_with_spin_orbit_per_eV_per_atom": 0.49, "dimensions_of_bonding": 3, "is_polar": false, "nearest_neighbours_Å": {"Pd–Pd": 2.83, "Pd–Te": 2.83, "Pd–Bi": 2.84}, "neighbours": {"Pd": "2 Pd at 2.83 and 2.86 Å, 3 Te at 2.83 Å and 3 Bi at 2.84 Å", "Bi": "6 Pd at 2.84 Å", "Te": "6 Pd at 2.83 Å"}, "lowest_mixture_of_other_formulas": [{"formula": "Pd3Te2", "space_group": "R32", "share_of_atoms": 0.417, "formation_energy_eV_per_atom": -0.398, "structure_is_from": "OQMD"}, {"formula": "PdBi", "space_group": "P6_3/mmc", "share_of_atoms": 0.333, "formation_energy_eV_per_atom": -0.298, "structure_is_from": "the Materials Project"}, {"formula": "BiPdTe", "space_group": "P2_13", "share_of_atoms": 0.25, "formation_energy_eV_per_atom": -0.348, "structure_is_from": "the Materials Project"}], "energy_above_that_mixture_meV_per_atom": -1}, "structure": {"cell": {"a": 4.247, "c": 5.683}, "sites": [["Pd", "2g", 0, 0, 0.2514], ["Bi", "1c", "1/3", "2/3", 0], ["Te", "1f", "2/3", "1/3", 0.5]], "relaxed_in": "r²SCAN", "before_relaxation": {"source": "a calculated one, made by putting other elements into a structure from the Materials Project or the Crystallography Open Database and relaxing it with the learned potential PET-OMat", "space_group": "P-6m2", "cell": {"a": 4.281, "c": 5.702}, "sites": [["Pd", "2g", 0, 0, 0.2526], ["Bi", "1c", "1/3", "2/3", 0], ["Te", "1f", "2/3", "1/3", 0.5]]}}, "notes_on_the_results": {"notes": ["Through its 3 Te, Pd shares a face with 1 Pd, and corners with 12 Pd (Pd–Te–Pd 97 to 129°). That count leaves out Bi.", "The relaxed crystal is itself among the listed phases, one built by analogy with a form of Pd₂SbTe.", "No lower state came from starting with parallel spins."]}, "run_times": {"relaxation_and_ground_state": ["r²SCAN single point, 4 runs (4 atoms): from 7 s (486 k-points, light settings) to 18 s (486 k-points, spin-polarised, light settings) on 4 vCPUs (Intel Xeon), summing to 43 s.", "r²SCAN relaxation, 2 runs (4 atoms, 4 steps): 11 s (567 k-points) and 34 s (3,072 k-points) on 4 vCPUs (Intel Xeon).", "r²SCAN single point with band energies (4 atoms, 567 k-points, bands at 218 k-points): 14 s on 4 vCPUs (Intel Xeon 6975P-C).", "r²SCAN single point with density of states (4 atoms, 1,960 k-points): 20 s on 4 vCPUs (Intel Xeon Platinum 8375C).", "r²SCAN+SOC single point with density of states (4 atoms, 1,960 k-points): 46 s on 4 vCPUs (Intel Xeon 6975P-C).", "Together these used 11 vCPU-minutes."]}}